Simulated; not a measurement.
{"formula": "GeO2", "space_group": "Pbcn", "property": "band gap", "method": {"name": "HSE06, without phonons or spin–orbit coupling, but for the values that name the coupling", "program": "dft", "known_error": "In our tests on crystals other than halides to which it gave 4 to 6 eV, HSE06 missed 14 measured band gaps by 0.4 eV on average, nearly always too narrow, and 28 edges of absorption by as much, either way."}, "notes": ["The remaining notes are on the crystal's structure and ground state.", "A crystal with this formula and space group has been made, but this one began from another, predicted structure, and needn't have the same arrangement of atoms.", "A real form can lie above another if it is made at high pressure or temperature. DFT can also misrank two forms, as r²SCAN puts rutile above anatase, and hcp Co above bcc."], "structure": {"cell": {"a": 4.341, "b": 5.31, "c": 14.433}, "sites": [["Ge", "4c", 0, 0.0516, 0.25], ["Ge", "8d", 0.0037, 0.3554, 0.084], ["O", "8d", 0.2088, 0.3724, 0.5293], ["O", "8d", 0.2123, 0.0854, 0.3621], ["O", "8d", 0.2298, 0.3243, 0.195]], "relaxed_in": "r²SCAN", "starting_structure": "a guess, made by putting other elements into another crystal's structure, and relaxing or resizing it with learned potentials"}, "values": {"band_gap_eV": 4.01, "gap_type": "direct", "valence_top_at": "Γ", "conduction_bottom_at": "Γ", "least_direct_gap_eV": 4.01, "band_gap_with_spin_orbit_eV": 4.01}, "measured": ["Measured on GeO2 (rutile, P42/mnm): band gap 4.6 eV (single crystal, spectroscopic ellipsometry).", "Measured on GeO2 (rutile, P42/mnm): band gap 4.68 eV (10 K, optical absorption).", "Measured on GeO2 (rutile, P42/mnm): band gap 4.68 eV.", "Measured on GeO2 (amorphous): optical gap 5.63 eV."], "ground_state": {"method": "r²SCAN", "program": "dft", "energy_above_hull_meV_per_atom": 19, "band_gap_eV": 2.79, "magnetic_order": "none"}, "notes_on_the_results": {"notes": ["Spin–orbit coupling doesn't change the gap in r²SCAN on this structure, and so is taken not to change HSE06's.", "The remaining notes are on the crystal's structure and ground state.", "The crystal lies 19 meV per atom above another structure of this formula, one from the Materials Project in space group P4_2/mnm."]}, "run_times": {"this_property": ["HSE06 single point with band energies (36 atoms, 36 k-points, bands at 4 k-points): 50 s on 16 vCPUs (Intel Xeon).", "r²SCAN+SOC single point with band energies (36 atoms, 32 k-points, with a search for the band edges over many further k-points): 1.8 min on 16 vCPUs (Intel Xeon).", "Together these used 41 vCPU-minutes.", "Of these, the runs added for a study of the band edges with spin–orbit coupling (methods run: r²SCAN+SOC) used 28 vCPU-minutes.", "A calculation may also rest on runs that weren't added for it."]}}